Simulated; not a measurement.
{"formula": "GaAs", "space_group": "F-43m", "property": "the elastic constants, and the bulk, shear and Young's moduli", "method": {"name": "small strains, starting from the crystal as relaxed in vdW-DF-cx", "program": "VASP 6.6.1", "run_in": "vdW-DF-cx", "as_run": ["VASP strained the relaxed crystal, in vdW-DF-cx."], "in_general": "The cell is strained slightly along each independent direction, its atoms are relaxed, and the elastic constants are read from the stresses, in the ground state's own method and magnetic order. The moduli are Hill's means for a dense polycrystal at 0 K. They say how a perfect crystal gives at first, and nothing of when it yields or breaks. Our DFT code, VASP or ABINIT gives the forces and stresses, and our own scripts fit the constants to them. Outside our DFT code they also relax the atoms, and they correct VASP's stress for its cutoff."}, "notes": ["VASP strained the relaxed crystal, in vdW-DF-cx."], "structure": {"cell": {"a": 5.673}, "sites": [["Ga", "4a", 0, 0, 0], ["As", "4c", 0.25, 0.25, 0.25]], "relaxed_in": "vdW-DF-cx", "starting_structure": "a measured one from the Crystallography Open Database"}, "values": {"bulk_modulus_in_GPa": 67, "shear_modulus_in_GPa": 42, "Young's_modulus_in_GPa": 105}, "notes_on_the_results": {"notes": ["Elastic constants in GPa (atoms relaxed under strains of about 1%): C₁₁ = 106, C₁₂ = 47.8, C₄₄ = 54.6.", "A polycrystal, by Hill's mean: bulk modulus 67.1 GPa, shear modulus 42.4 GPa, Young's modulus 105 GPa, Poisson's ratio 0.24."]}, "run_times": {"this_calculation": ["The learned potential PET-OMat, finite-difference Hessian to precondition DFT's relaxation, 2 runs (2 atoms): 9 to 10 s each on 4 vCPUs (AMD EPYC).", "VASP, vdW-DF-cx relaxation in a fixed cell for the elastic constants, 2 runs (2 atoms, 20×20×20 k-mesh): 3.3 min (2 steps) and 3.6 min (3 steps) on 16 vCPUs (AMD EPYC).", "Together these used 1.9 vCPU-hours."]}}